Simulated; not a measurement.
{"defect": "a dangling bond on Si, backed by two Si and one O", "passivant": "Br", "place": "0.5 Å into the Si from interface 1, the upper (001) face of Si under HfO₂", "stack": "HfO₂ on Si(001)", "series": ["one dangling bond's passivants (at H113, a dangling bond on Si, backed by two Si and one O) in a stack of HfO₂ on Si(001), by the passivant", "Br on the dangling bonds in a stack of HfO₂ on Si(001)"], "model": "The clean cell has 237 atoms and is 10.9 × 10.9 Å in the plane. It repeats 17 Å of Si and 14 Å of amorphous HfO₂, with no vacuum. The cell is a periodic stack of 17 Å of Si(001), at its own r²SCAN lattice in the plane, and 14 Å of amorphous HfO₂, of about 10.0 g/cm³. The channel's two faces have 24 Si–O and 4 Si–H bonds, and 2 Si–Si between their own atoms. The film has just enough oxygen to close every shell. The learned potentials NEP89 and PET-MAD melted the film and cooled it over about 160 ps, with restraints that kept the faces' chosen bonds, the layers and a small dipole, and kept it from crystallising. It was chosen from several such quenches for a clean gap and a weak field in the channel, in r²SCAN. r²SCAN made and undid 24 defects in it, to let it settle, and relaxed its atoms and its period. A real interface has many local structures, and this is only one model.", "method": "Plane-wave PAW DFT in our DFT code, with waves that fade out about a cutoff of 510 eV and end at 561, the one k-point (¼, ¼, ¼) and 0.01 eV of Gaussian smearing. The meta-GGA r²SCAN and the screened hybrid HSE06 each relaxed all the atoms, at a fixed lattice. The learned potential PET-MAD, which knows no charge, relaxed 10 starts of the bare defect and 42 with the passivant, and proposed their forms. Rough neutral single points, and then the relaxed states' orbitals, suggested which charges could be stable with the Fermi level between about -1.6 and 2.7 eV on HSE06's scale below. No charge past ±4 was tried, nor past ±2 in a cell that differs from the clean one only by an O atom or an added H. r²SCAN relaxed the likeliest forms, and any that were built by rule, with the charge +1, 0 or −1 when bare and 0 with the passivant. In each charge that the passivated one held, it also relaxed any new form among the lowest two that another learned potential found from those forms and 32 or more distortions. For the passivated defect that search had two rounds, whose starts and forms are counted together, repeats included. The second had more and other distortions, and handed up to twice as many forms to r²SCAN. HSE06 relaxed the lowest of them, and further starts. Each charge's lowest state was then solved again with a free spin and a search for lower electronic states. A charge counts only if it stays at the defect, and its periodic images are removed by this study's own solution of Komsa and Pasquarello's model for layered dielectrics. The single points are only of the charges that HSE06 holds. So small a cell can't show a shallow level. A layer's band edges are calculated apart, in the same functional on a k-mesh, and lined up by the potential at its inner atoms. They are the bulk material's, and lack a thin layer's confinement, though a monolayer's are those of the lone sheet. A crystal's have r²SCAN's shift from spin–orbit coupling, which nothing else has, and a glass's lie in the tails of its bands. No energy has vibrations or temperature.", "known_errors": "Against 10 measured activation energies of H₂'s reaction with dangling bonds and of the H's loss, with zero-point terms, HSE06 was 0.35 eV off on average (16% of their size). That missed our marks, but beat predicting no change between like cases. The others' mean misses were: HISS 0.36 eV (17%), r²SCAN 0.39 eV (18%). At the Si and Ge of a channel, its barriers counted from H₂ in the gas were on average 0.33 eV too low (21%), and its energies to free an H atom 0.48 eV too high (18%). Some of the measured barriers count from H₂ dissolved in the oxide, which could move that first error by 0.1 eV (6%) either way. Those are all in Si, SiGe, SiC or SiO₂, and no other material's, passivant's or step's energy was checked. r²SCAN's anharmonic X–H stretches were on average 2.6% from 12 measured ones, some of them on free surfaces. That failed our check, as it did no better between like cases than predicting no change. Against 10 measured levels of dangling bonds at Si and SiC under SiO₂, HSE06 was 0.58 eV off on average (28% of the gap). That failed our check, as it did no better between like cases than predicting no change. On Si its +1/0 levels were on average 0.31 eV too low (28%), and its 0/−1 levels 0.13 eV too high (12%). On SiC those of a C adatom over a second-layer C, which may not be the measured centre, were 2.01 eV too high (62%). Against 46 measured levels of main-group defects in bulk crystals, placed in the middle of such stacks' channels, HSE06 gave a value for 43, and was 0.13 eV off on average (7% of the gap). That missed our marks, but beat predicting no change between like cases. Against 24 measured levels of transition metals placed likewise, HSE06 was 0.18 eV off on average (13% of the gap). That passed our check. Against 9 measured levels in insulators, which are less surely assigned, HSE06 gave a value for 7, and was 0.54 eV off on average (8% of the insulator's calculated gap), mostly too low. That missed our marks, but beat predicting no change between like cases. Against 36 measured valence offsets at insulators, HSE06 was 0.73 eV off on average (36% of their size), mostly too low. That missed our marks, but beat predicting no change between like cases. HSE06's isotropic hyperfine couplings were a median of 22% from 9 measured ones. That missed our marks, but beat predicting no change between like cases. This stack's HSE06 barrier for holes from Si into amorphous HfO₂, as a mean over its interfaces, is 0.20 eV (8%) under the median of 6 laboratories' measurements, which span 0.6 eV. This stack's HSE06 barrier for electrons from the valence edge of Si into amorphous HfO₂, as a mean over its interfaces, is 0.07 eV (2%) under one laboratory's measurement. A 4×4 k-mesh moved r²SCAN's formation energies of seven defects by up to 0.03 eV (about 1%) in a stack on Si that is 12 Å wide, and a Si vacancy's by 0.18 eV (about 5%) in one of 11 Å. The search for forms had one round unless the method says two, and it can miss a lower one, above all in a glass. After one round, a harder search put some charge over 0.1 eV lower in r²SCAN in 18 of 70 random defects, by 0.55 eV on average (19% of those formation energies) and up to 1.3. After two, a third round did so in 8 of 50 others, by 0.47 eV on average (23% of those formation energies) and up to 1.0. A state with fewer than two unpaired electrons had our DFT code's light search for lower electronic states, and its standard one lowered none of 180 such states. In 139 defects, VASP's r²SCAN levels on the same structures differed by 0.02 eV on average (0.8% of the first layer's HSE06 gap). In 73 cases drawn at random, a wider search from another seed found a passivated form over 0.1 eV lower in r²SCAN for 21, by up to 3.44 eV (74% of its binding energy). In 69 cases, VASP's r²SCAN binding energy on the same structures differed by 0.03 eV on average (0.5%).", "notes": ["The stack was built round an H atom at this site, so a larger passivant may have less room than one that was there as the insulator grew.", "In each charge the search preferred forms in which the passivant stays as a cap on that atom. One with other bonds can be lower.", "In HSE06 the passivant isn't only a cap, as it also bonds to other atoms: in charge 0, Hf146. Such a charge's energies aren't those of one bond.", "With the passivant: No other charge was run, as no form had an orbital at the defect that could take one in that range. This cell can't show a shallow level."], "conventions": "Edges, levels and orbitals count from each functional's own valence edge of Si, where that layer comes nearest to the bare defect. A built-in field makes that edge vary with depth, which moves any energy that changes the charge. A binding energy is what it takes to remove the passivant, and a reaction energy is negative where passivation gives energy off. An energy at an edge or at mid-gap has the Fermi level there in Si, and each defect in its lowest held charge. Atoms keep their numbers in the clean stack, added ones follow those, and z runs across the layers. Each near atom is at its periodic image nearest the defect, so a bond may cross the cell's edge. An IAO charge is an atom's charge in our DFT code's intrinsic atomic orbitals.", "band_edges_eV": {"HSE06": {"Si": {"valence": 0.0, "conduction": 1.13}, "amorphous HfO₂": {"valence": -2.18, "conduction": 3.38}}, "HISS": {"Si": {"valence": 0.0, "conduction": 1.41}, "amorphous HfO₂": {"valence": -2.5, "conduction": 3.86}}, "TASK": {"Si": {"valence": 0.0, "conduction": 1.0}, "amorphous HfO₂": {"valence": -1.91, "conduction": 3.41}}, "r²SCAN": {"Si": {"valence": 0.0, "conduction": 0.76}, "amorphous HfO₂": {"valence": -1.67, "conduction": 2.78}}, "G₀W₀ from HSE06, in the bulk crystal, on HSE06's scale, with no like correction to the defect's levels": {"known_error": "G₀W₀'s edges aren't shown to be better than the hybrids'. It has no vertex terms or vibrations, its gap of Si is 1.41 eV, or 26% over the 1.12 measured at room temperature, and a start from r²SCAN made seven crystals' gaps 6 to 15% narrower.", "Si": {"valence": -0.55, "conduction": 0.86}}}, "binding_energy_eV": {"against a free Br atom": {"with both in charge 0": {"HSE06": 2.92, "HISS": 2.99, "r²SCAN": 3.11}, "at the valence edge": {"HSE06": 2.63, "HISS": 2.57, "r²SCAN": 3.11}, "at mid-gap": {"HSE06": 2.92, "HISS": 2.99, "r²SCAN": 3.11}, "at the conduction edge": {"HSE06": 2.82, "HISS": 2.94, "r²SCAN": 3.11}}}, "reaction_energy_at_mid-gap_eV": {"exchanging atoms with Br₂ molecules": {"HSE06": -1.78, "HISS": -1.93, "r²SCAN": -1.96}, "from HBr, giving off 1/2 H₂": {"HSE06": -1.24, "HISS": -1.36, "r²SCAN": -1.42}}, "effect on the gap of Si": {"bare, it has a deep level in the gap; with the passivant, it is neutral across the gap": ["HSE06", "HISS"], "bare, it is neutral across the gap; with the passivant, it is neutral across the gap": ["r²SCAN"]}, "lowest_held_charges_as_the_Fermi_level_rises_through_that_gap": {"bare": {"HSE06": ["+1", "0", "−1"], "HISS": ["+1", "0", "−1"], "TASK": ["0", "−1"], "r²SCAN": ["0"]}, "passivated": {"HSE06": ["0"], "HISS": ["0"], "r²SCAN": ["0"]}}, "charge_transition_levels_eV": {"bare": {"+1/0": {"HSE06": 0.29, "HISS": 0.42, "TASK": -0.03, "r²SCAN": 0.0}, "0/−1": {"HSE06": 1.03, "HISS": 1.36, "TASK": 0.91, "r²SCAN": 0.78}}, "passivated": "No deep level was found."}, "agreement_of_the_functionals": {"spread_of_the_binding_energy_at_mid-gap": "0.19 eV, or 7% of HSE06's binding energy", "all_give_the_reaction_with_the_elements_one_sign": true, "all_give_one_effect_on_the_gap": false}, "bare_at_mid-gap_in_HSE06": [{"charge": "0", "net_spin_moment_mu_B": 1, "atoms": [{"atom": "Si102", "bonds_angstrom": {"O107": 1.667, "Si94": 2.357, "Si93": 2.361}, "bond_angles_degrees": [107.6, 109.0, 112.9], "iao_charge": 0.51, "iao_charge_in_the_clean_stack": 0.67}], "largest_move_of_a_host_atom_angstrom": {"within 5 Å": 0.02, "beyond": 0.01}, "hirshfeld_spins": {"Si102": 0.56}, "hyperfine_couplings_MHz": [{"atom": "Si102", "isotope": "Si-29", "isotropic": -468.7, "principal_values": [-597.8, -406.0, -402.2]}, {"atom": "Si93", "isotope": "Si-29", "isotropic": -34.2, "principal_values": [-49.1, -27.6, -26.0]}, {"atom": "O107", "isotope": "O-17", "isotropic": -32.9, "principal_values": [-46.6, -26.4, -25.7]}, {"atom": "Si94", "isotope": "Si-29", "isotropic": -24.9, "principal_values": [-36.7, -20.0, -18.1]}], "localised_orbitals": [{"eV": -0.14, "spin": "up", "filling": 1.0, "share_on_the_near_atoms": 0.47, "largest_shares": {"Si102": 0.21, "Si93": 0.06, "Si85": 0.04, "Si74": 0.04}}, {"eV": 1.49, "spin": "down", "filling": 0.0, "share_on_the_near_atoms": 0.46, "largest_shares": {"Si102": 0.21, "Si94": 0.04, "Si93": 0.04, "Si85": 0.03}}], "included_correction_for_periodic_images_eV": 0.0}], "passivated_in_HSE06": [{"charge": "0", "net_spin_moment_mu_B": 0, "atoms": [{"atom": "Br238", "bonds_angstrom": {"Si102": 2.259, "Hf146": 2.974}, "bond_angles_degrees": [158.5], "iao_charge": -0.17}, {"atom": "Si102", "bonds_angstrom": {"O107": 1.646, "Br238": 2.259, "Si93": 2.317, "Si94": 2.328}, "bond_angles_degrees": [87.8, 104.9, 111.3, 115.7, 116.4, 118.0], "iao_charge": 0.77, "iao_charge_in_the_clean_stack": 0.67}], "new_bonds_angstrom": {"Si102–Br238": 2.26, "Hf146–Br238": 2.97}, "largest_move_of_a_host_atom_angstrom": {"within 5 Å": 0.36, "beyond": 0.13}, "included_correction_for_periodic_images_eV": 0.0, "near_atoms_angstrom": {"Si102": [-0.52, -0.76, -0.65], "Br238": [0.52, 0.76, 0.65], "O107": [-1.43, -1.88, 0.14], "Si93": [-1.62, 1.0, -1.68], "Si94": [1.19, -1.76, -1.88], "O139": [0.08, -2.12, 2.81], "O177": [-2.01, -0.03, 3.0], "O227": [2.6, -0.19, 2.78], "O199": [0.55, 0.78, 3.74], "O114": [-2.36, 2.73, 1.38], "Si101": [-2.53, -3.04, -0.38], "Hf146": [2.14, 1.82, 2.91], "Hf163": [-1.15, 1.89, 3.39], "Si97": [2.26, -3.32, -0.53], "O110": [2.98, 2.51, 1.22], "O195": [0.6, 3.11, 2.8], "Si85": [-2.9, -0.35, -3.09], "Si99": [3.2, 2.86, -0.34], "Si86": [-0.11, -3.02, -3.34]}}], "run_times": ["r²SCAN relaxation in our DFT code, 8 runs (236 to 237 atoms): 110 to 306 s each on 16 vCPUs (AMD EPYC).", "search of the defect's forms with the learned potential PET-MAD, 3 runs (236 to 237 atoms): 150 to 430 s each on 16 vCPUs (AMD EPYC, Intel Xeon).", "r²SCAN single point with a search for lower states in our DFT code, 4 runs (236 to 237 atoms): 206 to 515 s each on 16 vCPUs (AMD EPYC).", "r²SCAN rough single points on the proposed forms in our DFT code, 3 runs (236 to 237 atoms): 78 to 203 s each on 16 vCPUs (AMD EPYC, Intel Xeon 6975P-C).", "HSE06 relaxation in our DFT code (237 atoms): 712 s on 16 vCPUs (AMD EPYC).", "HSE06 single point with a search for lower states in our DFT code, 4 runs (236 to 237 atoms): 973 to 1,261 s each on 32 vCPUs (AMD EPYC).", "HSE06 relaxation in our DFT code, 3 runs (236 atoms): 26 to 41 s each on one H200.", "HISS single point with a search for lower states in our DFT code, 3 runs (236 to 237 atoms): 80 to 87 s each on one H100.", "HISS single point with a search for lower states in our DFT code (237 atoms): 1,365 s on 32 vCPUs (AMD EPYC).", "HISS single point with a search for lower states in our DFT code (236 atoms): 82 s on one H200.", "TASK single point with a search for lower states in our DFT code, 4 runs (236 to 237 atoms): 240 to 639 s each on 16 vCPUs (AMD EPYC).", "r²SCAN relaxation in our DFT code, 4 runs (237 atoms): 13 to 26 s each on one H100.", "relaxations with a learned potential, and not DFT, 2 runs (237 atoms): 6 to 10 s each on one shared H100.", "r²SCAN single point with a search for lower states in our DFT code (237 atoms): 17 s on one H100.", "HSE06 relaxation in our DFT code (237 atoms): 28 s on one H100.", "HSE06 single point with a search for lower states in our DFT code (237 atoms): 66 s on one H100."]}